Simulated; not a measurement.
{"formula": "RbLuCdSe3", "space_group": "Cmcm", "property": "band gap", "method": {"name": "HSE06, without phonons or spin–orbit coupling, but for the values that name the coupling", "program": "dft", "known_error": "In our tests on 150 semiconductors to which it gave 1 to 4 eV, HSE06 missed the measured gap by 0.3 eV on average, and was up to about 1 eV too narrow in ionic ones."}, "notes": ["The change that spin–orbit coupling makes to the gap is from HSE06 made self-consistent with it.", "In our tests on 16 gaps under 4 eV, HSE06 with the coupling was 0.2 eV narrower than measured on average, and it can be 1 eV narrower in an ionic crystal."], "values": {"band_gap_eV": 3.01, "gap_type": "direct", "valence_top_at": "Γ", "conduction_bottom_at": "Γ", "least_direct_gap_eV": 3.01, "band_gap_with_spin_orbit_eV": 2.88, "least_direct_gap_with_spin_orbit_eV": 2.88}, "structure": {"cell": {"a": 4.167, "b": 15.123, "c": 10.91}, "sites": [["Rb", "4c", 0, 0.2552, 0.25], ["Lu", "4a", 0, 0, 0], ["Cd", "4c", 0, 0.5433, 0.25], ["Se", "4c", 0, 0.9352, 0.25], ["Se", "8f", 0, 0.3752, 0.5423]], "relaxed_in": "r²SCAN+rVV10", "starting_structure": "a calculated one from the Open Quantum Materials Database"}, "ground_state": {"method": "r²SCAN+rVV10", "program": "dft", "energy_above_hull_meV_per_atom": 30, "band_gap_eV": 2.56, "magnetic_order": "none"}, "run_times": {"this_property": ["HSE06 single point with band energies, 2 runs (12 atoms): 28 s (12 k-points, bands at 4 k-points) and 34 s (48 k-points, bands at 1 k-point) on 16 vCPUs (Intel Xeon).", "r²SCAN+SOC single point with band energies (12 atoms, 24 k-points, with a search for the band edges over many further k-points): 18 s on 16 vCPUs (Intel Xeon).", "HSE06+SOC single point (12 atoms, 12 k-points): 3.5 min on 16 vCPUs (Intel Xeon).", "r²SCAN single point, 2 runs (12 atoms): 19 s (48 k-points) and 37 s (120 k-points) on 4 vCPUs (Intel Xeon).", "r²SCAN single point with band energies (12 atoms, 48 k-points, bands at 52 k-points): 9 s on 16 vCPUs (AMD EPYC).", "r²SCAN single point with band energies (12 atoms, 48 k-points, bands at 4 k-points): 17 s on 4 vCPUs (Intel Xeon).", "Together these used 85 vCPU-minutes."]}}